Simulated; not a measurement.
{"formula": "RbBaScSi3O9", "space_group": "P2_1/c", "property": "spin–orbit splittings at the band edges", "method": {"name": "r²SCAN with spin–orbit coupling", "program": "dft", "known_error": "In our tests on 11 semiconductors with no atom heavier than tellurium, r²SCAN's split-off energies were typically 5% under the measured ones (in Carrier and Wei, arXiv:cond-mat/0403409), while its gaps are usually too narrow, and its spin splittings have had only one test against measurement (Sakano et al., arXiv:1205.3005)."}, "notes": ["The bands, and so the gap, were made self-consistent with spin–orbit coupling, with no atom moved.", "The crystal has an inversion, which with time reversal keeps every level twofold, so no band's spins are split.", "Coordinates of k are in the reciprocal axes of the conventional cell.", "The remaining notes are on the crystal's structure and ground state.", "The gap in r²SCAN is typically 20 to 30% too narrow, by our tests."], "values": {"r²SCAN_gap_without_the_coupling_eV": 5.49, "r²SCAN_gap_with_the_coupling_eV": 5.49, "valence_top_at": "near k = (0.4, 0.21, −0.6)", "conduction_bottom_at": "Γ", "valence_spin_splitting_meV": 0, "valence_spin_splitting_coefficient_α_eV_Å": 0, "conduction_spin_splitting_meV": 0, "conduction_spin_splitting_coefficient_α_eV_Å": 0}, "structure": {"cell": {"a": 6.97, "b": 10.226, "c": 13.758, "beta": 120.36}, "sites": [["Rb", "4e", 0.1648, 0.0537, 0.4207], ["Ba", "4e", 0.1711, 0.0588, 0.9122], ["Sc", "4e", 0.4777, 0.5039, 0.7343], ["Si", "4e", 0.1155, 0.2482, 0.6229], ["Si", "4e", 0.2503, 0.7465, 0.816], ["Si", "4e", 0.3698, 0.7357, 0.058], ["O", "4e", 0.0092, 0.2478, 0.2067], ["O", "4e", 0.0998, 0.7149, 0.0048], ["O", "4e", 0.1939, 0.1072, 0.1107], ["O", "4e", 0.2408, 0.6297, 0.7364], ["O", "4e", 0.2793, 0.1275, 0.6536], ["O", "4e", 0.3014, 0.6069, 0.295], ["O", "4e", 0.4097, 0.706, 0.9498], ["O", "4e", 0.44, 0.6132, 0.5899], ["O", "4e", 0.4945, 0.1252, 0.352]], "relaxed_in": "r²SCAN", "starting_structure": "a measured one from the Crystallography Open Database"}, "ground_state": {"method": "r²SCAN", "program": "dft", "energy_above_hull_meV_per_atom": 0, "magnetic_order": "none"}, "notes_on_the_results": {"notes": ["Without the coupling, neither edge is a threefold level that lies clear of the other bands, so no split-off energy is given."]}, "run_times": {"this_property": ["r²SCAN+SOC single point with band energies (60 atoms, 12 k-points, with a search for the band edges over many further k-points): 76 s on 16 vCPUs (AMD EPYC)."]}}